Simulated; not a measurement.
{"material": "amorphous In₈₈W₁₂ oxide", "nominal_atomic_percent": {"In": 32.84, "O": 62.69, "W": 4.48}, "how_its_cells_were_made": "The learned potential PET-MAD-S 1.6 cooled 6 melts of about 100 atoms (starting temperature 3200 to 3800 K) at 69 to 84 K/ps, with its pressure corrected to DFT's, to 45% of their starting temperature, and then to 300 K in a few ps. VASP, in r²SCAN+rVV10 without spin, then relaxed each glass's atoms and volume at 0 K. Springs kept the hot anions from pairing. So fast a quench leaves more disorder than a real glass has, and the composition may really crystallise or unmix.", "cell": "Number 1 of 5. One cell's values scatter about the glass's.", "atoms_in_the_cell": {"In": 32, "O": 60, "W": 4}, "structure": {"method": "A learned potential's quench, last relaxed in r²SCAN+rVV10 by our DFT code.", "cubic_cell_side_angstrom": 10.796, "positions_angstrom": {"In": [[7.07, 0.03, 10.71], [10.08, 2.37, 0.18], [8.17, 6.71, 6.11], [5.79, 8.0, 8.25], [9.24, 1.09, 8.2], [0.24, 5.18, 7.14], [5.84, 2.11, 7.8], [2.58, 10.45, 3.68], [7.43, 2.84, 2.51], [8.15, 8.93, 3.15], [3.85, 10.73, 10.19], [5.03, 7.97, 5.06], [10.75, 9.24, 5.87], [2.89, 6.21, 0.9], [8.3, 6.0, 2.58], [8.24, 3.28, 5.62], [4.04, 4.92, 7.17], [2.65, 7.68, 8.71], [1.99, 2.74, 9.16], [0.9, 1.82, 5.75], [7.22, 10.43, 5.93], [1.0, 10.42, 8.82], [0.01, 5.57, 10.57], [9.93, 0.65, 3.25], [5.01, 3.06, 10.6], [4.65, 2.1, 4.88], [3.46, 10.43, 6.88], [2.67, 2.83, 1.9], [10.51, 3.89, 3.26], [5.81, 0.23, 2.63], [5.76, 7.79, 0.55], [8.98, 8.43, 8.86]], "O": [[3.63, 6.49, 4.36], [8.22, 10.08, 7.82], [3.54, 9.34, 5.12], [9.82, 7.7, 6.99], [10.42, 9.3, 10.07], [8.96, 10.12, 4.73], [1.11, 7.79, 4.66], [4.55, 6.82, 2.1], [2.24, 5.39, 6.16], [1.29, 5.96, 8.79], [2.86, 1.26, 5.57], [3.92, 1.1, 3.01], [10.77, 0.29, 7.01], [4.12, 7.05, 10.17], [5.55, 1.09, 9.54], [2.1, 9.09, 2.16], [5.34, 3.53, 6.31], [0.9, 3.22, 7.34], [5.27, 9.91, 0.84], [6.89, 5.73, 10.69], [0.18, 5.2, 4.87], [10.09, 8.51, 1.98], [7.28, 7.6, 1.86], [2.15, 9.48, 10.35], [1.29, 2.55, 3.32], [6.63, 3.67, 9.1], [9.41, 2.35, 2.1], [4.26, 9.34, 8.53], [0.29, 0.13, 1.42], [3.22, 1.84, 0.16], [8.47, 1.32, 10.09], [9.23, 4.04, 9.81], [7.77, 1.81, 6.93], [8.9, 4.83, 6.92], [6.64, 1.78, 4.14], [1.15, 7.2, 0.47], [6.42, 4.72, 2.22], [6.66, 8.32, 6.35], [2.75, 0.83, 8.47], [3.94, 4.39, 1.19], [7.04, 6.26, 7.99], [8.36, 4.26, 3.83], [9.9, 2.27, 4.8], [1.8, 5.55, 2.78], [4.25, 6.95, 7.24], [5.37, 0.56, 6.4], [0.24, 1.49, 9.41], [9.87, 5.12, 1.65], [1.08, 3.69, 0.17], [9.2, 6.48, 9.51], [3.88, 3.64, 8.81], [0.71, 10.69, 4.43], [4.14, 3.9, 3.75], [6.15, 1.96, 1.2], [6.08, 6.05, 4.47], [8.73, 7.2, 4.22], [7.91, 10.72, 2.01], [1.68, 9.02, 7.37], [7.02, 8.71, 9.85], [6.21, 9.5, 4.03]], "W": [[5.02, 5.37, 3.17], [1.77, 6.18, 4.49], [7.77, 5.12, 9.32], [0.65, 9.16, 1.03]]}}, "density": {"method": "The volume that VASP's r²SCAN+rVV10 gave after the learned potential's quench.", "known_error": "It was 4% from the measured density (root mean square) in 45 oxide glasses and dense films.", "g_per_cm3": 7.09}, "thermal_conductivity": {"method": "Calculated by the harmonic theory of Allen and Feldman, in r²SCAN+rVV10 without spin, by our plane-wave PAW DFT code. That relaxed the cell's atoms again at its volume, to 0.003 eV/Å, and found its force constants by perturbation theory, at 500 eV and Γ. They were interpolated to 4×4×4 wavevectors, with the long-ranged forces of the Born charges. A mode's diffusivity sums its couplings to the others by the heat flux, and we gave that sum's delta function a Gaussian's standard deviation of 1 meV, which is four spacings of the lower half of the modes. The modes have Bose–Einstein statistics, and the structure is frozen at every temperature. Anharmonicity, the long free paths of sound waves, any electrons' heat and a film's interfaces are left out.", "known_error": "It usually reads low, and it failed its check on films. For about 55 bulk oxide glasses at room temperature, it gave a median 0.8 of the measured value, and 0.65 to 1.1 for eight in ten. About a quarter of those were measured as diffusivities, which we multiplied by our own heat capacities. For 19 oxide and nitride films the median was 0.8 too, but that range was 0.5 to 1.6, and it predicted the changes between one laboratory's films no better than assuming none. In–Zn and In–Ga–Zn oxides read 0.45 to 0.75, and no oxide of Hf or Zr could be checked. Other temperatures are nearly unchecked, and the cold values can be much lower still, as Si₃N₄'s was at 100 K.", "cautions": ["Some of these results are doubtful; see the notes after them."], "at_300_k_w_per_m_k": 0.766, "along_x_y_and_z_at_300_k_w_per_m_k": [0.763, 0.756, 0.779], "by_temperature_w_per_m_k": {"100 K": 0.447, "150 K": 0.577, "200 K": 0.665, "250 K": 0.725, "300 K": 0.766, "400 K": 0.816, "500 K": 0.844, "600 K": 0.86}, "notes_on_the_results": {"cautions": ["In this cell, some interpolated modes away from Γ are imaginary, and are left out."]}}, "dielectric_response": {"method": "Perturbation theory in r²SCAN+rVV10 by our DFT code, on a shifted 2×2×2 mesh, with the ions' part from the harmonic modes at Γ. One soft mode can dominate that part in a cell.", "known_error": "These weren't themselves checked against measurements. In 356 oxide cells both constants were a median 2% above those of a method in VASP, whose static constant erred by about 25% against measured oxides. That one was 1.6 to 1.8 times too high for five of nine films with much La or Zr, and only 0.4 to 0.6 of the four highest measured constants, those of Nb₂O₅, SrTa₂O₆, LaLuO₃ and a bismuth borate.", "electronic_dielectric_constant": 4.55, "static_dielectric_constant": 23.6, "mean_born_charges_e": {"In": 3.37, "O": -2.2, "W": 6.01}}, "notes_on_the_results": {"remarks": ["One melt gave no relaxation. The relaxation stalled."]}, "run_times": ["r²SCAN+rVV10 relaxation, perturbation theory with a field and Allen–Feldman sums in our DFT code (96 atoms): 535 s on 16 vCPUs (AMD EPYC)."]}